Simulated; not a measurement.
{"formula": "Ir3Pt", "space_group": "R-3m", "property": "Mössbauer parameters", "of": {"nucleus": "193Ir"}, "method": {"name": "r²SCAN", "program": "dft", "known_error": "These runs use's own PAW data, which differ from the ground state's."}, "notes": ["Spin–orbit coupling is left out, which can move the gradients at and beside Ir and Pt. In our tests it moved some heavy elements' by next to nothing, and Bi's in Bi₂Se₃ by over half."], "caution": "Some of these results are doubtful; see the notes after them.", "values": {"sites": {"Ir1": {"isomer_shift_mm_per_s": 0.06, "quadrupole_splitting_mm_per_s": 0.08, "Vzz_1e21_V_per_m2": 0.49, "asymmetry": 0, "Vzz_axis": "along c"}, "Ir2": {"isomer_shift_mm_per_s": -0.13, "quadrupole_splitting_mm_per_s": 0.34, "Vzz_1e21_V_per_m2": 2.21, "asymmetry": 0, "Vzz_axis": "along c"}}, "mean_isomer_shift_mm_per_s": -0.07}, "structure": {"cell": {"a": 2.736, "c": 26.802}, "sites": [["Ir", "3a", 0, 0, 0], ["Ir", "6c", 0, 0, 0.2521], ["Pt", "3b", 0, 0, 0.5]], "relaxed_in": "r²SCAN", "starting_structure": "a calculated one from the Alexandria database"}, "ground_state": {"method": "r²SCAN", "program": "dft", "energy_above_hull_meV_per_atom": 35, "magnetic_order": "none"}, "notes_on_the_results": {"notes": ["The parameters are for atoms at rest. Velocities are for the γ ray of 73 keV. The splitting has the sign of eQVzz, for the ground level's tabulated quadrupole moment Q of +751 mb (Stone, IAEA, INDC(NDS)-0833, 2021). A site's number counts its element's sites in the structure's order.", "At Ir1, a coarser mesh of k-points changes the quadrupole splitting by 0.01 mm/s.", "By Löwdin's projections in the DFT code, Ir1's d orbitals hold 7.82 electrons, and dxy + dx²−y² − (dxz + dyz)/2 − dz² is +0.08, with z along the axis of Vzz; Ir2's d orbitals hold 7.88 electrons, and dxy + dx²−y² − (dxz + dyz)/2 − dz² is −0.02, with z along the axis of Vzz. These counts move charge from anions to cations, so they compare only between sites with like neighbours, and to about 0.03 electron. A positive imbalance makes Vzz more positive, but uneven p orbitals, which aren't counted, often outweigh it.", "The isomer shift is against Ir metal, from the density at the nucleus by a straight line that is fitted to the measured shifts of 7 sites. So few sites make the known error itself unsure, and five of them are complex ions, which we calculated in salts of our own choice.", "The remaining notes are on the crystal's structure and ground state.", "Learned potentials relaxed some other structures of this formula and put them higher, and DFT didn't calculate them, so one may still be lower."]}, "run_times": {"this_property": ["r²SCAN single point with electric field gradients (4 atoms, 21,296 k-points): 2.0 min on 4 vCPUs (Intel Xeon).", "r²SCAN single point with electric field gradients on a coarser k-mesh as a check (4 atoms, 6,912 k-points): 56 s on 4 vCPUs (Intel Xeon).", "r²SCAN single point (4 atoms, 3,456 k-points): 19 s on 4 vCPUs (AMD EPYC).", "Together these used 13 vCPU-minutes."]}}